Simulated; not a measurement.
{"formula": "Cu2HgGeTeS3", "space_group": "Cm", "property": "electric field gradients and quadrupole couplings", "method": {"name": "r²SCAN", "program": "dft", "known_error": "These runs use's own PAW data, which differ from the ground state's."}, "notes": ["The gradients are for atoms at rest. Vzz is the tensor's principal value of largest size. A coupling is the size of eQVzz/h, for the isotope's tabulated quadrupole moment Q (Stone, IAEA, INDC(NDS)-0833, 2021). A site's number counts its element's sites in the structure's order.", "Spin–orbit coupling is left out, which can move the gradients at and beside Hg and Te. In our tests it moved some heavy elements' by next to nothing, and Bi's in Bi₂Se₃ by over half.", "We haven't compared a gradient at Hg with measurement, so the known error doesn't cover it.", "The remaining notes are on the crystal's structure and ground state.", "The ground state's two gaps alone don't show whether spin–orbit coupling has inverted the bands.", "r²SCAN puts Cu's and Ag's filled d levels too high, so such a compound's gap is typically 0.6 to 1.1 eV too narrow, and can close."], "caution": "Some of these results are doubtful; see the notes after them.", "structure": {"cell": {"a": 8.054, "b": 8.013, "c": 6.686, "beta": 125.65}, "sites": [["Cu", "4b", 0, 0.223, 0], ["Hg", "2a", 0.4894, 0, 0.4715], ["Ge", "2a", 0.9614, 0, 0.4617], ["Te", "2a", 0.3535, 0, 0.764], ["S", "2a", 0.8818, 0, 0.7364], ["S", "4b", 0.3461, 0.2755, 0.2049]], "relaxed_in": "r²SCAN", "starting_structure": "a calculated one from the Open Quantum Materials Database"}, "values": {"sites": {"Cu": {"Vzz_1e21_V_per_m2": 2.15, "asymmetry": 0.35, "isotope": "63Cu", "quadrupole_coupling_size_MHz": 11.4, "highest_NQR_line_MHz": 5.83}, "Hg": {"Vzz_1e21_V_per_m2": -11.3, "asymmetry": 0.74, "Vzz_axis": "at 40° to its shortest bond (to S)", "isotope": "201Hg", "quadrupole_coupling_size_MHz": 106, "highest_NQR_line_MHz": 57.4}, "Ge": {"Vzz_1e21_V_per_m2": -1.5, "asymmetry": 0.18, "isotope": "73Ge", "quadrupole_coupling_size_MHz": 7.12, "highest_NQR_line_MHz": 1.18}, "Te": {"Vzz_1e21_V_per_m2": 41.5, "asymmetry": 0.95}, "S1": {"Vzz_1e21_V_per_m2": 10.7, "asymmetry": 0.87, "isotope": "33S", "quadrupole_coupling_size_MHz": 17.9, "highest_NQR_line_MHz": 10.0}, "S2": {"Vzz_1e21_V_per_m2": 11.6, "asymmetry": 0.16, "isotope": "33S", "quadrupole_coupling_size_MHz": 19.4, "highest_NQR_line_MHz": 9.75}}}, "ground_state": {"method": "r²SCAN", "program": "dft", "energy_above_hull_meV_per_atom": 73, "magnetic_order": "none"}, "notes_on_the_results": {"notes": ["Where the asymmetry is near 1, Vzz's sign and axis say little."]}, "run_times": {"this_property": ["r²SCAN single point with electric field gradients (8 atoms, 245 k-points): 46 s on 4 vCPUs (Intel Xeon)."]}}